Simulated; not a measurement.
{"material": "Pm-3m NiAl(110) on Fm-3m Pd(100)", "family": "joints between two conductors", "design": {"substrate": "Pd", "film": "NiAl", "fit": 1}, "method": "One abrupt interface between two stoichiometric slabs in vacuum, at 0 K, with the film strained to the substrate. Indices are on the axes of each space group's standard setting. Each crystal was relaxed beforehand in r²SCAN+rVV10 in VASP. The learned potential PET-MAD ranked its faces and endings, and with D3 chose the arrangement, and but for magnetic metals and some other magnets set the film's thinning and inner displacements and each slab's far face, which DFT holds as they are. r²SCAN+rVV10 in our DFT code (PAW, 480 eV, dipole correction) relaxed up to 6 Å on each side of the interface, and the same atoms of each slab alone, for up to three pairs of endings. The values are those of the pair with the highest work of separation less the cost of its two cuts, which is the potential's less what the bare slabs gain in DFT.", "check_against_measurements": {"summary": "The works were compared with published values for 30 pairs. The 6 pairs of solid elements, whose values rest on estimated surface energies, were 0.27 J/m² off (root mean square), but the 24 of a metal on a carbide, nitride or boride, mostly measured as liquid drops and then raised by 28% (the median by which the solid metals' calculated surface energies exceed their liquids' measured surface tensions), were 1.3 J/m² too high on average, and their differences hardly beat predicting none (1.15 against 1.26 J/m²). The work functions of 41 faces, nearly all of elements, were 0.31 eV off, and 0.11 eV too low on average. Works between other compounds, and the distance, are unchecked. About a fifth of the library was added after this comparison: most of its magnets, ordered alloys and semimetals, every crystal of over 24 atoms, and those with Pr, Nd or a noble gas.", "properties": {"work of separation": {"bar": "missed, with an error in a change of 1.18 J/m², against a bar of 0.45 and 1.44 for predicting no change", "least_change_taken_as_resolved": "1.45 J/m²"}, "contact potential": {"bar": "missed, with an error in a change of 0.41 eV, against a bar of 0.30 and 0.82 for predicting no change", "least_change_taken_as_resolved": "0.45 eV"}}}, "warnings": ["Nothing tests how far the two crystals would react in time, or whether this interface could be grown. Other faces, endings or oxygen contents can give very different values."], "substrate": {"formula": "Pd", "space_group": "Fm-3m", "lattice_lengths_A": [3.897, 3.897, 3.897], "face": "(100)", "cells_in_the_ending": 1, "outer_planes_before_relaxing": "Pd, Pd at 1.9 Å", "bare_work_function_eV": 5.17}, "film": {"formula": "NiAl", "space_group": "Pm-3m", "lattice_lengths_A": [2.857, 2.857, 2.857], "face": "(110)", "cells_in_the_ending": 1, "outer_planes_before_relaxing": "NiAl, NiAl at 2.0 Å", "on_the_relaxed_bare_face": "each element's outermost atom lies at a depth of 0.0 Å for Al and 0.2 Å for Ni", "note": "The lattice lengths are the unstrained crystal's, and the bare levels the strained film's.", "bare_work_function_eV": 4.85}, "fit": "4 cells of NiAl(110) on 6 of Pd(100), with [001] along [011], in 45.6 Å² and 84 atoms; the film is strained by +2.3% and −3.5% in the plane and +1.5% along its normal", "values": {"work_of_separation_J_per_m2": 4.18, "shortest_distance_across_A": 2.45, "contact_potential_eV": -0.32}, "standard_errors": {}, "definitions": {"work_of_separation_J_per_m2": "The energy to part the interface into two relaxed slabs, with the film still strained.", "shortest_distance_across_A": "The shortest distance between an atom of the substrate and one of the film.", "contact_potential_eV": "The film's work function less the substrate's, on the bare faces that join."}, "search": ["the learned potential PET-MAD, with D3's dispersion, relaxed 32 placings, and has a work of separation of 4.33 J/m² for this one", "NiAl ends, before relaxing and in one cell of its face, in NiAl, NiAl at 2.0 Å"], "other_endings": [], "bonding": "shortest distance across 2.45 Å (Al–Pd, the film's atom first); contacts within 1.17 times their covalent radii and 0.7 Å of both atoms' shortest: Al–Pd 26.3 per nm² at 2.45–2.63 Å, Ni–Pd 17.6 per nm² at 2.47–3.00 Å", "structure": {"cell_A": [[5.512, 0.0, 0.0], [0.0, 8.267, 0.0], [0.0, 0.0, 35.84]], "symbols": "Pd Pd Pd Pd Pd Pd Pd Pd Pd Pd Pd Pd Pd Pd Pd Pd Pd Pd Pd Pd Pd Pd Pd Pd Pd Pd Pd Pd Pd Pd Pd Pd Pd Pd Pd Pd Ni Al Ni Al Ni Al Ni Al Ni Al Ni Al Ni Al Ni Al Ni Al Ni Al Ni Al Ni Al Ni Al Ni Al Ni Al Ni Al Ni Al Ni Al Ni Al Ni Al Ni Al Ni Al Ni Al Ni Al", "substrate_atoms": 36, "positions_from_the_learned_potential_A": [[1.38, 1.38, 6.89], [0.0, 0.0, 8.81], [1.38, 1.38, 10.74], [0.0, 8.26, 12.67], [1.38, 1.38, 14.57], [0.0, 0.03, 16.55], [1.38, 4.13, 6.89], [0.0, 2.76, 8.81], [1.38, 4.13, 10.74], [0.0, 2.77, 12.67], [1.38, 4.15, 14.63], [0.0, 2.73, 16.55], [1.38, 6.89, 6.89], [0.0, 5.51, 8.81], [1.38, 6.89, 10.74], [0.0, 5.51, 12.68], [1.38, 6.87, 14.63], [0.01, 5.51, 16.68], [4.14, 1.38, 6.89], [2.76, 0.0, 8.81], [4.14, 1.38, 10.74], [2.76, 8.26, 12.67], [4.14, 1.38, 14.57], [2.76, 0.03, 16.55], [4.14, 4.13, 6.89], [2.76, 2.76, 8.81], [4.14, 4.13, 10.74], [2.76, 2.77, 12.67], [4.14, 4.16, 14.63], [2.76, 2.73, 16.54], [4.14, 6.89, 6.89], [2.76, 5.51, 8.81], [4.14, 6.89, 10.74], [2.76, 5.51, 12.68], [4.14, 6.87, 14.63], [2.76, 5.51, 16.68], [0.01, 1.42, 28.82], [1.39, 3.49, 28.95], [0.01, 3.48, 26.81], [1.39, 1.42, 26.86], [0.01, 1.42, 24.82], [1.39, 3.48, 24.81], [0.01, 3.47, 22.79], [1.39, 1.41, 22.7], [0.01, 1.4, 20.52], [1.39, 3.46, 20.78], [0.01, 3.53, 18.86], [1.39, 1.39, 18.3], [0.01, 5.55, 28.82], [1.39, 7.62, 28.95], [0.01, 7.62, 26.81], [1.39, 5.55, 26.86], [0.01, 5.55, 24.82], [1.39, 7.62, 24.81], [0.01, 7.61, 22.79], [1.39, 5.54, 22.79], [0.01, 5.53, 20.75], [1.39, 7.61, 20.78], [0.01, 7.52, 18.87], [1.39, 5.53, 18.69], [2.77, 1.42, 28.82], [4.15, 3.49, 28.95], [2.77, 3.48, 26.81], [4.15, 1.42, 26.86], [2.77, 1.42, 24.82], [4.15, 3.48, 24.81], [2.77, 3.48, 22.79], [4.15, 1.41, 22.7], [2.77, 1.4, 20.52], [4.15, 3.46, 20.78], [2.77, 3.52, 18.86], [4.14, 1.39, 18.3], [2.77, 5.55, 28.82], [4.15, 7.62, 28.95], [2.77, 7.62, 26.81], [4.15, 5.55, 26.86], [2.77, 5.55, 24.82], [4.15, 7.62, 24.81], [2.77, 7.62, 22.79], [4.15, 5.54, 22.79], [2.77, 5.53, 20.75], [4.15, 7.61, 20.78], [2.77, 7.52, 18.87], [4.15, 5.52, 18.69]], "relaxed_positions_A": [[1.38, 1.38, 6.89], [0.0, 0.0, 8.81], [1.38, 1.38, 10.74], [0.0, 8.26, 12.67], [1.38, 1.38, 14.58], [0.0, 0.04, 16.57], [1.38, 4.13, 6.89], [0.0, 2.76, 8.81], [1.38, 4.13, 10.74], [0.0, 2.77, 12.67], [1.38, 4.16, 14.65], [0.0, 2.72, 16.57], [1.38, 6.89, 6.89], [0.0, 5.51, 8.81], [1.38, 6.89, 10.74], [0.0, 5.51, 12.68], [1.38, 6.87, 14.66], [0.01, 5.51, 16.72], [4.14, 1.38, 6.89], [2.76, 0.0, 8.81], [4.14, 1.38, 10.74], [2.76, 8.26, 12.67], [4.14, 1.38, 14.58], [2.76, 0.04, 16.57], [4.14, 4.13, 6.89], [2.76, 2.76, 8.81], [4.14, 4.13, 10.74], [2.76, 2.77, 12.67], [4.14, 4.16, 14.65], [2.76, 2.72, 16.57], [4.14, 6.89, 6.89], [2.76, 5.51, 8.81], [4.14, 6.89, 10.74], [2.76, 5.51, 12.68], [4.14, 6.87, 14.66], [2.76, 5.51, 16.72], [0.01, 1.41, 28.91], [1.39, 3.48, 29.04], [0.01, 3.47, 26.9], [1.39, 1.41, 26.95], [0.01, 1.4, 24.9], [1.39, 3.47, 24.89], [0.01, 3.47, 22.87], [1.39, 1.4, 22.78], [0.01, 1.4, 20.58], [1.39, 3.45, 20.85], [0.01, 3.51, 18.92], [1.38, 1.39, 18.36], [0.01, 5.54, 28.91], [1.39, 7.61, 29.04], [0.01, 7.61, 26.9], [1.39, 5.54, 26.95], [0.01, 5.54, 24.9], [1.39, 7.61, 24.89], [0.01, 7.61, 22.87], [1.39, 5.54, 22.86], [0.01, 5.53, 20.8], [1.39, 7.61, 20.85], [0.01, 7.54, 18.93], [1.39, 5.53, 18.74], [2.76, 1.41, 28.91], [4.14, 3.48, 29.04], [2.76, 3.47, 26.9], [4.14, 1.41, 26.95], [2.77, 1.4, 24.9], [4.14, 3.47, 24.89], [2.77, 3.47, 22.87], [4.14, 1.4, 22.78], [2.76, 1.4, 20.58], [4.14, 3.45, 20.85], [2.76, 3.51, 18.92], [4.14, 1.39, 18.36], [2.76, 5.54, 28.91], [4.14, 7.61, 29.04], [2.76, 7.61, 26.9], [4.14, 5.54, 26.95], [2.77, 5.54, 24.9], [4.14, 7.61, 24.89], [2.76, 7.61, 22.87], [4.14, 5.54, 22.86], [2.77, 5.53, 20.8], [4.14, 7.61, 20.85], [2.77, 7.54, 18.93], [4.14, 5.53, 18.74]], "largest_force_eV_per_A": 0.016}, "run_times": ["structure search with the learned potential PET-MAD and D3 (84 atoms): 114 s on 16 vCPUs (AMD EPYC).", "r²SCAN+rVV10 relaxation of a slab in our DFT code, 3 runs (36 to 84 atoms): 32 to 210 s each on 16 vCPUs (AMD EPYC).", "r²SCAN+rVV10 single point of a slab in our DFT code, 3 runs (36 to 84 atoms): 44 to 154 s each on 16 vCPUs (AMD EPYC)."]}